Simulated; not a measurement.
{"formula": "Mn7Fe", "space_group": "Fm-3m", "property": "magnetic ground state among collinear orders", "method": {"name": "r²SCAN", "program": "dft", "known_error": "On metals of V to Ni other than oxides and halides in our tests, it told rightly whether a magnet has a net moment or is an antiferromagnet in 82 of 96, made strong magnets' net moments 14% too large on average, and gave moments to 13 of 22 that have no magnetic order. Its competing phases and elements may have used any of our builds. Put on one zero, their energies agreed within 0.13 meV per atom in nine of ten, but about one magnetic run in fifty ended in another state."}, "notes": ["The moments are spins alone, and a site's is that within a sphere whose radius is about 0.4 of its atom's shortest bond.", "A label such as Mn1 counts that element's sites, in the structure's order.", "Moments that are too large can reverse the polarisation's sign, as they do in iron.", "r²SCAN puts the magnetic metals Cr, Fe and Co too low in energy beside many of their compounds, so one that has been made can seem unstable, most of all where that element is among its competing phases.", "In our tests r²SCAN made most magnetic metals' net moments too large, a few by over half. A weak moment can be several times too large, and even a large one may not be real.", "r²SCAN's large moments on Mn made several metals' volumes over 5% too large in our tests."], "caution": "Some of these results are doubtful; see the notes after them.", "values": {"magnetic_order": "ferrimagnetic", "kind_of_order_is_decided_in_this_method": true, "net_moment_μB_per_formula_unit": 10.95, "magnetisation_T": 1.19, "site_moments_μB": {"Mn1": 3.21, "Mn2": [3.32, -3.84], "Fe": 2.41}, "spin_polarisation_at_fermi_level_percent": -84, "list_of_orders": [{"order": "the ground state's order (spins opposed in 1/3 of the Mn1–Mn2 pairs at 2.67 Å and none of the Fe–Mn1 pairs at 3.78 Å)", "energy_meV_per_magnetic_atom": -217}, {"order": "spins opposed in 2/3 of the Mn1–Mn2 pairs at 2.67 Å and none of the Fe–Mn1 pairs at 3.78 Å", "energy_meV_per_magnetic_atom": -189}, {"order": "spins opposed in 2/3 of the Mn1–Mn2 pairs at 2.67 Å and 1/3 of the Fe–Mn1 pairs at 3.78 Å", "energy_meV_per_magnetic_atom": -170}, {"order": "spins opposed in all of the Mn1–Mn2 pairs at 2.67 Å and all of the Fe–Mn1 pairs at 3.78 Å (3.0 μB on Fe)", "energy_meV_per_magnetic_atom": -102}, {"order": "parallel spins", "energy_meV_per_magnetic_atom": 0}, {"order": "Fe opposed to Mn (spins opposed in none of the Mn1–Mn2 pairs at 2.67 Å and all of the Fe–Mn1 pairs at 3.78 Å)", "energy_meV_per_magnetic_atom": 60}]}, "structure": {"cell": {"a": 7.552}, "sites": [["Mn", "4a", 0, 0, 0], ["Mn", "24d", 0, 0.25, 0.25], ["Fe", "4b", 0.5, 0.5, 0.5]], "relaxed_in": "r²SCAN", "starting_structure": "a calculated one from the Alexandria database"}, "ground_state": {"method": "r²SCAN", "program": "dft", "energy_above_hull_meV_per_atom": 59}, "notes_on_the_results": {"notes": ["By their coarse meshes of k-points, the list's energies can be several meV off.", "The polarisation is averaged over about 0.1 eV, and is negative since it favours the minority spin.", "Spins are opposed in 1/3 of the Fe–Mn2 pairs at 2.67 Å and in 1/3 of the Mn1–Mn2 pairs at 2.67 Å.", "This is the lowest state found from 34 collinear starts. The list's distances and energies, per Mn or Fe atom, are from rougher runs with fewer k-points, on one structure close to the final one. With the two compared states relaxed and with the full k-points, this state lies 178 meV per Mn or Fe atom below parallel spins. The list leaves out further states, from −75 up.", "By our own fit to the orders' energies, the couplings compete. So a non-collinear order, which this search leaves out, may be lower.", "In its magnetic order, a distortion strains the crystal by up to 2.2%, which is averaged out in the structure that is given."]}}